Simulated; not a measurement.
{"formula": "CaFe4O6", "space_group": "Cmcm", "property": "orbital make-up of the electronic states", "method": {"name": "r²SCAN+U (U = 2.5 eV on Fe), with Löwdin's projections of the states", "program": "our DFT code", "known_error": "In our tests on eleven compounds of Cr to Ni, VASP's U, which acts on other orbitals than our DFT code's, gave the d states 1 to 9 points more of the valence edge, in one made the lowest empty state another band's, and moved the d states' centre up by up to 0.4 eV and the anion's p down by up to 0.6 in the five where those were compared, while another choice of orbitals often changes a share by 10 to 60% of itself."}, "notes": ["Our DFT code projects the states on free atoms' orbitals, made orthogonal by Löwdin's method, and our own script averages over energy, so counts and shares are approximate.", "A shell's centre is the mean energy of the middle 80% of its filled states, over all its element's atoms, and its marks are the means around their 10% and 90% points. Its count includes its share of the bonds, so a formally empty shell has one too.", "What a shell has below the lowest energy that is counted, as in the 2s bands of N, O and F, is left out, so its count can be short.", "Energies are from the valence-band top, and states are counted down to −12 eV. A shell may have gaps between its marks, so its centre is a mean and needn't be a level. Weight in a distant band can pull a mark far out, and the centre too.", "The U lowers the filled states of the shell that it acts on and raises the empty ones, so these figures depend on its size.", "The shares of the highest filled and the lowest empty state are means over any states that are degenerate with them. Those within 0.3 eV can differ, since a flatter band nearby can outweigh that state.", "The rest of the states lies in shells that aren't named, such as most elements' outer s, or in no orbital, as between the atoms. Most metals' empty p shells aren't projected on, so their neighbours' counts and shares take in part of that weight.", "The empty d shell of Ca is projected on for the shares, and not for the counts.", "The d shell of Ca is wide enough to take in part of the neighbours' states, so its weight in the filled states can be too high.", "The remaining notes are on the crystal's structure and ground state.", "In our tests on oxides, the gap in r²SCAN with a U missed measured ones by 0.5 eV on average, and was about as often too wide as too narrow.", "r²SCAN+U can choose the wrong magnetic order, or give one to a crystal that really has none."], "caution": "The crystal's structure or ground state is in some doubt; see the notes after the results.", "structure": {"cell": {"a": 3.057, "b": 10.132, "c": 15.07}, "sites": [["Ca", "4c", 0, 0.163, 0.25], ["Fe", "8f", 0, 0.0905, 0.633], ["Fe", "8f", 0, 0.3609, 0.5439], ["O", "4a", 0, 0, 0], ["O", "4c", 0, 0.8326, 0.25], ["O", "8f", 0, 0.2888, 0.085], ["O", "8f", 0, 0.4591, 0.657]], "relaxed_in": "r²SCAN+U (U = 2.5 eV on Fe)", "starting_structure": "a measured one from the Crystallography Open Database"}, "values": {"filled_shells": {"Fe 3d": {"electrons_per_atom": 5.9, "centre_eV": -5.3, "lower_mark_eV": -8.1, "upper_mark_eV": -1.2}, "O 2p": {"electrons_per_atom": 5.2, "centre_eV": -4.22, "lower_mark_eV": -6.8, "upper_mark_eV": -2.0}}, "shares_within_0.3_eV_of_the_valence_band_top_percent": {"Fe 3d": 88, "O 2p": 11, "the rest": 1}, "shares_within_0.3_eV_of_the_conduction_band_bottom_percent": {"Fe 3d": 90, "O 2p": 7, "Ca 3d": 1, "the rest": 1}, "shares_of_the_highest_filled_state_percent": {"Fe 3d": 89, "O 2p": 11, "the rest": 1}, "shares_of_the_lowest_empty_state_percent": {"Fe 3d": 90, "O 2p": 4, "Ca 3d": 3, "the rest": 3}}, "ground_state": {"method": "r²SCAN+U", "program": "our DFT code", "energy_above_hull_meV_per_atom": 22, "magnetic_order": "antiferromagnetic"}, "notes_on_the_results": {"notes": ["The remaining notes are on the crystal's structure and ground state.", "The lowest calculated mixture of competing phases rests on the fitted energy of Fe, with which that metal's compounds are usually off by 0.1 eV for each of its atoms, and seldom by over 0.3. Alloys and other metal-rich compounds of Fe are left out in r²SCAN+U, and one of them might lower the mixture.", "In its magnetic order, a distortion shifts atoms by up to 0.02 Å, which is averaged out in the structure that is given.", "The electrons with a U may settle in several states, and this is the lowest that a search found in this cell."]}, "run_times": {"this_property": ["Our DFT code, r²SCAN+U single point with density of states, 2 runs (44 atoms, 75 k-points, 440-point k-mesh for the density of states, spin-polarised): 6.0 to 6.5 min each on 16 vCPUs (AMD EPYC).", "Of these, the runs added for the analysis of the shells (methods run: r²SCAN+U) used 97 vCPU-minutes.", "Of these, the runs added for the analysis of the band edges (methods run: r²SCAN+U) used 1.7 vCPU-hours.", "A calculation may also rest on runs that weren't added for it."]}}